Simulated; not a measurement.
{"formula": "YPuS3", "space_group": "Pnma", "property": "band gap", "method": {"name": "HSE06, without phonons or spin–orbit coupling", "program": "dft", "known_error": "We have no test on such magnets, and in our tests on four magnetic dioxides of actinides HSE06 missed the measured gap by 0.3 eV on average."}, "notes": ["The least direct gap is taken within one spin.", "HSE06 with spin–orbit coupling isn't set up here for magnets.", "Spin–orbit coupling, which is left out, splits a partly filled f shell, and may change this gap markedly.", "Coordinates of k are in the reciprocal axes of the conventional cell.", "The remaining notes are on the crystal's structure and ground state.", "A partly filled 5f shell has several states in r²SCAN, and a calculation can end in one that is up to 0.1 eV per atom above the lowest, with another gap and another ranking of the magnetic orders.", "r²SCAN puts the filled 5f levels of plutonium too high and the empty ones too low, so the real gap may be much wider than r²SCAN's.", "The ground state's two gaps alone don't show whether spin–orbit coupling has inverted the bands.", "r²SCAN can choose the wrong magnetic order, or give one to a crystal that really has none."], "caution": "The crystal's structure or ground state is in some doubt; see the notes after the results.", "structure": {"cell": {"a": 7.425, "b": 3.962, "c": 15.118}, "sites": [["Y", "4c", 0.2366, 0.25, 0.0407], ["Pu", "4c", 0.3669, 0.25, 0.7904], ["S", "4c", 0.1243, 0.25, 0.4331], ["S", "4c", 0.35, 0.25, 0.2185], ["S", "4c", 0.4862, 0.25, 0.6055]], "relaxed_in": "r²SCAN", "starting_structure": "a calculated one from the Alexandria database"}, "values": {"band_gap_eV": 1.11, "gap_type": "indirect", "valence_top_at": "zone-boundary point k = (0.5, 0, 0)", "conduction_bottom_at": "Γ", "least_direct_gap_eV": 1.21, "least_direct_gap_at": "Γ", "band_gap_with_spin_orbit_eV": null}, "ground_state": {"method": "r²SCAN", "program": "dft", "energy_above_hull_meV_per_atom": 2, "band_gap_eV": 0.29, "band_gap_with_spin_orbit_eV": 0.16, "magnetic_order": "ferromagnetic", "kind_of_order_is_decided_in_this_method": false}, "notes_on_the_results": {"notes": ["Both edges belong to the majority spin.", "The remaining notes are on the crystal's structure and ground state.", "The ground state's moments on plutonium are the spins alone, without the orbital moments that spin–orbit coupling brings. The real moments on plutonium, and their order, may be quite different, or they may vanish.", "The magnetic order is undecided, since the lowest states are too close to rank with confidence.", "The gap depends on the order: in r²SCAN and on the same k-points, another state, with opposed spins and no net moment, has a gap that is 0.13 eV wider."]}, "run_times": {"this_property": ["HSE06 single point with band energies (20 atoms, 24 k-points, bands at 6 k-points, spin-polarised): 30 min on 16 vCPUs (Intel Xeon).", "HSE06 single point with band energies (20 atoms, 24 k-points, bands at 6 k-points, spin-polarised): 4.3 min on 32 vCPUs (AMD EPYC).", "PBEsol+U single point, 2 runs (20 atoms, 6 k-points, spin-polarised): 11 to 22 s each on 4 vCPUs (AMD EPYC).", "PBEsol+U search for the lowest filling of the orbitals (20 atoms, 6 k-points, spin-polarised, light settings): 74 s on 4 vCPUs (AMD EPYC).", "Together these used 11 vCPU-hours."]}}